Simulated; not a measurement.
{"formula": "LaMgB5O10", "space_group": "P2_1/c", "property": "band gap under pressure", "method": {"name": "r²SCAN, from cells of slightly less and more volume with the shape and atoms relaxed, at 0 K", "program": "dft", "known_error": "In our tests of r²SCAN on nine mostly stiff crystals without moments, the gap's dE/d ln V was on average 1.0 eV from the measured one and its dE/dP 7 meV per GPa, though a soft crystal's error per GPa can be many times that."}, "notes": ["The remaining notes are on the crystal's structure and ground state.", "The gap in r²SCAN is typically 20 to 30% too narrow, by our tests."], "structure": {"cell": {"a": 8.815, "b": 7.611, "c": 12.689, "beta": 131.69}, "sites": [["La", "4e", 0.0514, 0.1887, 0.2348], ["Mg", "4e", 0.4889, 0.5872, 0.8793], ["B", "4e", 0.0984, 0.6707, 0.6116], ["B", "4e", 0.1594, 0.5934, 0.0103], ["B", "4e", 0.2683, 0.0335, 0.0517], ["B", "4e", 0.3582, 0.585, 0.2702], ["B", "4e", 0.4881, 0.1851, 0.9159], ["O", "4e", 0.0318, 0.7201, 0.9927], ["O", "4e", 0.0811, 0.1043, 0.9137], ["O", "4e", 0.1238, 0.5346, 0.8954], ["O", "4e", 0.2187, 0.7237, 0.243], ["O", "4e", 0.233, 0.5226, 0.6454], ["O", "4e", 0.318, 0.627, 0.5101], ["O", "4e", 0.3247, 0.5373, 0.1424], ["O", "4e", 0.327, 0.0771, 0.8166], ["O", "4e", 0.4367, 0.1559, 0.1237], ["O", "4e", 0.4392, 0.1524, 0.4314]], "relaxed_in": "r²SCAN", "starting_structure": "a measured one from the Crystallography Open Database"}, "values": {"gap_slope_with_pressure_meV_per_GPa": 54.8, "gap_slope_with_log_volume_eV": -8.36, "least_direct_gap_slope_with_log_volume_eV": -8.44, "hydrostatic_bulk_modulus_GPa": 152}, "ground_state": {"method": "r²SCAN", "program": "dft", "energy_above_hull_meV_per_atom": 0, "band_gap_eV": 5.63, "magnetic_order": "none"}, "notes_on_the_results": {"notes": ["With 2% less and more volume (steps of 0.02 in ln V), and the shape and atoms relaxed, the pressure changes by +3.18 and −2.91 GPa, which is a bulk modulus of 152 GPa. Each 1% of volume changes a by 0.42%, b by 0.31% and c by 0.46%, and the angles too.", "The r²SCAN gap changes by +165 meV when squeezed and by −169 meV when stretched, so dE/d ln V is −8.36 eV and dE/dP is 54.8 meV per GPa.", "The least direct gap changes by +166 meV when squeezed and by −172 meV when stretched, so its dE/d ln V is −8.44 eV and its dE/dP is 55.4 meV per GPa."]}, "run_times": {"this_property": ["r²SCAN relaxation in a fixed cell, 7 runs (68 atoms, 75 k-points): from 37 s (3 steps) to 69 s (5 steps) on 16 vCPUs (AMD EPYC), summing to 6.2 min.", "r²SCAN single point with band energies, 3 runs (68 atoms, 3×3×3 k-mesh, bands at 50 k-points): 23 to 28 s each on 16 vCPUs (AMD EPYC), summing to 78 s.", "Together these used 2.0 vCPU-hours."]}}